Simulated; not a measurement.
{"formula": "Sm2DyYN4", "space_group": "P2/m", "property": "refractive index and optical absorption", "method": {"name": "r²SCAN by independent particles, moved to HSE06's gap, without excitons, local fields, phonons or spin–orbit coupling", "program": "our DFT code", "known_error": "We have no test with 4f electrons held in the core, and in our tests on 54 other crystals with direct gaps over 1.2 eV, it missed the refractive index measured below the gap by 3% on average."}, "notes": ["The onsets share the error of HSE06's gap. In our tests on six semiconductors with 4f electrons in the core, HSE06's gap was narrower than the measured one, mostly an edge of absorption, by 0.35 eV on average and by up to 0.6.", "The remaining notes are on the crystal's structure and ground state.", "Sm and Dy are calculated as trivalent, with their 4f electrons held in the core, so those moments and levels are left out. Their PAW files are pslibrary's, regenerated with an added f projector that was set by agreement with VASP.", "Sm's empty 4f level may really lie below the conduction band, and narrow the gap."], "caution": "Some of these results are doubtful; see the notes after them.", "values": {"refractive_index_at_long_wavelengths": 3.25, "electronic_permittivity": 10.5, "refractive_index_at_589_nm": 2.83, "refractive_index_at_589_nm_by_polarisation": {"nearly perpendicular to the ab plane": 2.82, "along b": 2.83, "at 4° from a": 2.84}, "birefringence_at_long_wavelengths": 0.017, "birefringence_at_589_nm": 0.012, "abbe_number": null, "onset_of_direct_absorption_at_1_per_μm_eV": 1.01, "onset_above_band_gap_eV": 0.23, "onset_of_direct_absorption_at_10_per_μm_eV": 1.15, "direct_absorption_at_589_nm_per_μm": 22, "efficiency_of_an_ideal_solar_cell_0.5_μm_thick_by_direct_absorption_percent": 22.0}, "structure": {"cell": {"a": 6.09, "b": 3.516, "c": 6.093, "beta": 109.46}, "sites": [["Sm", "1a", 0, 0, 0], ["Sm", "1e", 0.5, 0.5, 0], ["Dy", "1f", 0, 0.5, 0.5], ["Y", "1g", 0.5, 0, 0.5], ["N", "2m", 0.2474, 0, 0.743], ["N", "2n", 0.252, 0.5, 0.2568]], "relaxed_in": "r²SCAN", "starting_structure": "a calculated one from the Alexandria database"}, "ground_state": {"method": "r²SCAN", "program": "our DFT code", "energy_above_hull_meV_per_atom": 10, "magnetic_order_without_4f_moments": "none"}, "notes_on_the_results": {"notes": ["Every transition is moved up by 0.48 eV, which makes the least direct gap 0.78 eV, as in HSE06. That is also its band gap.", "The transition across r²SCAN's least direct gap, at Γ, is weak: its Kane energy 2|p|²/m is 0.02 eV, as a mean over polarisations. That is summed over the 3 transitions within about 0.03 eV of the lowest. The first transition at that point whose mean Kane energy is 1 eV or more lies 0.29 eV higher.", "The polarisations' onsets lie close together: their spread, from where one reaches 1 per μm to where all do, is 0.01 eV.", "Up to 8 eV, the mean ε₂, smoothed by 0.1 eV, has a peak of 7.3 at 1.4 eV.", "Light of 589 nm lies above the direct gap, so the index there is the real part of a complex one, which we haven't tested and which can change fast with the wavelength. The mean index doesn't rise from 656 nm to 486, where it is 2.95 and 2.68, so it has no Abbe number.", "Sunlight (AM1.5G) offers 55.8 mA/cm² above the band gap of 0.78 eV, of which a film 500 nm thick on a mirror, with no reflection at its front, absorbs 48.4. With only the radiative loss of a perfect absorber with that gap, a film's efficiency would be 22.0%. That is as uncertain as the absorption near the edge.", "The shift exceeds the gap that it corrects, so the strength of the absorption near the edge is uncertain. The 4f electrons of Sm and Dy are held in the core, so every transition from or to them is missing, and the real crystal can absorb light below these onsets.", "The remaining notes are on the crystal's structure and ground state.", "In r²SCAN, a gap as narrow as this crystal's is often half the real one, or less."]}, "run_times": {"this_property": ["Our DFT code, HSE06 single point with band energies (8 atoms, 128 k-points, bands at 2 k-points): 1.9 min on 16 vCPUs (Intel Xeon).", "Our DFT code, r²SCAN single point with independent-particle optics (8 atoms, 250 k-points, 79 bands, k·p interpolation between the k-points): 67 s on 4 vCPUs (Intel Xeon).", "Our DFT code, r²SCAN single point with independent-particle optics (8 atoms, 250 k-points, 1 k-point for the optics, 31 empty bands): 25 s on 4 vCPUs (Intel Xeon).", "Together these used 36 vCPU-minutes."]}}